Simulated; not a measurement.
{"formula": "BaMn2(PO4)2", "space_group": "C2", "property": "relaxed structure and formation energy", "method": {"name": "r²SCAN+U (U = 1.7 eV on Mn)", "program": "dft", "known_error": "On oxides and halides with a U in our tests, it missed measured formation enthalpies by 0.03 eV per atom and volumes by 1% on average. Its competing phases and elements may have used any of our builds. Put on one zero, their energies agreed within 0.13 meV per atom in nine of ten, but about one magnetic run in fifty ended in another state."}, "notes": ["The hull is built from a list of measured and predicted phases of these elements, in the same method. Most of those were relaxed by a learned potential and then loosely by DFT, which in a few left the potential's cell as it was.", "The energies of the metals with a U, and of O₂, F₂ and Cl₂, each have a shift that is fitted to measured formation enthalpies.", "A label such as Ba1 counts that element's sites, in the structure's order.", "The formation energy is relative to bcc Ba, Mn's fitted energy, black P (measured enthalpies usually start from red P or else from white P, which lies higher) and O₂'s fitted energy.", "In our tests on oxides of divalent Mn or Ni, the gap in r²SCAN with a U was mostly too narrow, by up to 1.8 eV.", "r²SCAN+U can choose the wrong magnetic order, or give one to a crystal that really has none."], "caution": "Some of these results are doubtful; see the notes after them.", "structure": {"cell": {"a": 9.191, "b": 5.163, "c": 25.044, "beta": 90.12}, "sites": [["Ba", "2a", 0, 0, 0], ["Ba", "4c", -0.0097, 0.9151, 0.666], ["Mn", "4c", 0.1214, 0.4799, 0.1136], ["Mn", "4c", 0.2041, 0.389, 0.4468], ["Mn", "4c", 0.1838, 0.3773, 0.7778], ["P", "4c", 0.1523, 0.4351, 0.2477], ["P", "4c", 0.1365, 0.4436, 0.5797], ["P", "4c", 0.1788, 0.4538, 0.9114], ["O", "4c", 0.0218, 0.5172, 0.4067], ["O", "4c", 0.004, 0.5025, 0.7347], ["O", "4c", 0.051, 0.553, 0.9455], ["O", "4c", 0.1146, 0.4451, 0.8543], ["O", "4c", 0.1677, 0.14, 0.2504], ["O", "4c", 0.1501, 0.1488, 0.5849], ["O", "4c", 0.1842, 0.124, 0.0847], ["O", "4c", 0.1786, 0.5385, 0.523], ["O", "4c", 0.1854, 0.5416, 0.1911], ["O", "4c", 0.222, 0.1809, 0.9311], ["O", "4c", 0.2599, 0.5825, 0.2841], ["O", "4c", 0.2613, 0.0965, 0.3828]], "relaxed_in": "r²SCAN+U (U = 1.7 eV on Mn)", "before_relaxation": {"source": "a calculated one from the Open Quantum Materials Database", "space_group": "C2", "cell": {"a": 9.146, "b": 5.106, "c": 24.881, "beta": 90.19}, "sites": [["Ba", "2a", 0, 0, 0], ["Ba", "4c", 0.0015, 0.9169, 0.6657], ["Mn", "4c", 0.1142, 0.4776, 0.1133], ["Mn", "4c", 0.1917, 0.3681, 0.447], ["Mn", "4c", 0.1955, 0.3823, 0.7783], ["P", "4c", 0.1395, 0.4415, 0.248], ["P", "4c", 0.1429, 0.426, 0.5803], ["P", "4c", 0.1844, 0.4461, 0.912], ["O", "4c", 0.0147, 0.4949, 0.4017], ["O", "4c", 0.0181, 0.5168, 0.7355], ["O", "4c", 0.0588, 0.5528, 0.9474], ["O", "4c", 0.1153, 0.4378, 0.8547], ["O", "4c", 0.1501, 0.1409, 0.2496], ["O", "4c", 0.1572, 0.126, 0.583], ["O", "4c", 0.1743, 0.1117, 0.0867], ["O", "4c", 0.1736, 0.532, 0.5226], ["O", "4c", 0.1784, 0.5499, 0.191], ["O", "4c", 0.2258, 0.1688, 0.9326], ["O", "4c", 0.2473, 0.587, 0.2858], ["O", "4c", 0.2475, 0.0767, 0.3834]]}}, "values": {"formation_energy_eV_per_atom": -2.701, "energy_above_hull_meV_per_atom": 8, "band_gap_eV": 3.54, "gap_is_direct": false, "least_direct_gap_eV": 3.55, "density_g_per_cm3": 3.66, "volume_Å3_per_atom": 15.24, "magnetic_order": "ferrimagnetic", "kind_of_order_is_decided_in_this_method": true, "net_moment_μB_per_formula_unit": 0.0, "dimensions_of_bonding": 3, "is_polar": true, "nearest_neighbours_Å": {"P–O": 1.53, "Mn–O": 2.05, "Ba–O": 2.72}, "neighbours": {"Ba1": "8 O (6 at 2.72 to 2.83 and 2 at 3.20 Å) [2 more O at 3.49 Å]", "Ba2": "8 O at 2.74 to 3.13 Å [1 more O at 3.49 Å]", "Mn1, Mn2 and Mn3": "5 O at 2.05 to 2.32 Å", "P1, P2 and P3": "4 O at 1.53 to 1.55 Å", "O1, O2, O5, O6, O7 and O10": "1 P at 1.53 to 1.54 Å, 1 Mn at 2.05 to 2.10 Å (P–O–Mn 117 to 136°) and 1 Ba at 2.74 to 2.83 Å", "O3 and O11": "1 P at 1.54 Å, 1 Mn at 2.20 to 2.23 Å (P–O–Mn 94 to 97°) and 2 Ba (1 at 2.72 to 2.75 and 1 at 3.13 to 3.20 Å)", "O4": "1 P at 1.55 Å and 2 Mn at 2.05 and 2.32 Å", "O8 and O9": "1 P at 1.55 Å and 2 Mn at 2.05 to 2.25 Å", "O12": "1 P at 1.54 Å, 1 Mn at 2.26 Å (P–O–Mn 93°) and 2 Ba at 2.78 and 3.07 Å"}, "shortest_distances_of_other_pairs_Å": {"Mn–Mn": 3.81, "Ba–Mn": 3.93}, "lowest_mixture_of_other_formulas": [{"formula": "Mn3(PO4)2", "space_group": "P2_1/c", "share_of_atoms": 0.5, "formation_energy_eV_per_atom": -2.431, "structure_is_from": "the Materials Project"}, {"formula": "Ba2Mn(PO4)2", "space_group": "P2_1/c", "share_of_atoms": 0.5, "formation_energy_eV_per_atom": -2.975, "structure_is_from": "the Materials Project"}], "energy_above_that_mixture_meV_per_atom": 3}, "notes_on_the_results": {"notes": ["DFT reaches this structure both by itself and after a learned potential has taken the relaxation's first steps. No distortion of lower symmetry was looked for, except any that an order of spins or orbitals brings, so the crystal may be unstable against one.", "Through its 8 O, Ba1 shares edges with 2 Ba, 2 Mn and 2 P, and corners with 4 Mn and 4 P. Through its 8 O, Ba2 shares edges with 2 Mn and 2 P, and corners with 4 Ba, 4 Mn and 4 P. Through its 5 O, each Mn shares edges with 1 Ba and 1 P, and corners with 2 Ba, 2 Mn (Mn–O–Mn 124 to 129°) and 3 P. Through its 4 O, each P shares edges with 1 Ba and 1 Mn, and corners with 2 Ba and 3 Mn.", "The crystal lies 8 meV per atom above another structure of this formula, one from our own calculations in space group R-3. That structure has a formation energy of −2.709 eV per atom and 12.7 Å³ per atom, and is listed with 13 atoms in its primitive cell. On its own mesh of k-points, that structure's gap is 4.7 eV in r²SCAN+U (a full calculation may find another magnetic order, and a gap that differs by about 1 eV).", "The relaxed crystal is itself among the listed phases, one from OQMD.", "Its opposed Mn moments are equal, as in an antiferromagnet, and it counts as ferrimagnetic only because no symmetry relates their sites.", "In rougher runs, whose k-points may differ, another magnetic order lies only 2.6 meV per Mn above the one that is given, and has a gap in r²SCAN+U that is about 0.3 eV narrower.", "Occupations of the d shells' natural orbitals, out of 1 for each spin, with U = 1.7 eV on Mn: Mn1, majority 1.00 × 3, 0.99 × 2 and minority 0.08, 0.07, 0.04, 0.03, 0.02; Mn2, majority 1.00 × 3, 0.99 × 2 and minority 0.09, 0.07, 0.04, 0.03 × 2; Mn3, majority 1.00 × 3, 0.99 × 2 and minority 0.09, 0.07, 0.04, 0.03, 0.02.", "The band gap runs from the top of the valence bands at the zone-boundary point k = (0, 0, 0.5) in the spin of the negative moments to the bottom of the conduction bands at Γ in the other. At their nearest, the two edges' k-points lie 0.13 Å⁻¹ apart. The least direct gap within one spin lies at Γ. Here k is in the reciprocal axes of the conventional cell."]}, "run_times": {"relaxation_and_ground_state": ["The learned potential PET-OMat, first guess at the structure, which DFT may not use (39 atoms): 12 s on 4 vCPUs (Intel Xeon).", "r²SCAN+U single point, 52 runs (spin-polarised): from 19 s (39 atoms, 25 k-points, light settings) to 1.9 min (39 atoms, 80 k-points) on 16 vCPUs, summing to 33 min.", "r²SCAN+U relaxation, 2 runs (39 atoms, spin-polarised, 6 steps): 43 s (16 k-points) and 50 s (25 k-points) on 16 vCPUs (AMD EPYC).", "r²SCAN+U single point with band energies, 2 runs (39 atoms, 80 k-points, spin-polarised): 2.1 min (bands at 16 k-points) and 3.7 min (bands at 103 k-points) on 16 vCPUs (AMD EPYC).", "Together these used 11 vCPU-hours."]}}